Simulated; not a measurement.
{"formula": "Hf6InSn", "space_group": "P4/mmm", "property": "electric field gradients and quadrupole couplings", "method": {"name": "r²SCAN", "program": "dft", "known_error": "In our tests on 74 crystals, 83 quadrupole couplings of various elements lay typically 10% from the measured ones, and within 25% four times in five, though small ones can be far off."}, "notes": ["Spin–orbit coupling is left out, which can move the gradients at and beside Hf, In and Sn. In our tests it moved some heavy elements' by next to nothing, and Bi's in Bi₂Se₃ by over half."], "caution": "Some of these results are doubtful; see the notes after them.", "values": {"sites": null}, "structure": {"cell": {"a": 4.414, "c": 8.836}, "sites": [["Hf", "1a", 0, 0, 0], ["Hf", "1b", 0, 0, 0.5], ["Hf", "4i", 0, 0.5, 0.2506], ["In", "1c", 0.5, 0.5, 0], ["Sn", "1d", 0.5, 0.5, 0.5]], "relaxed_in": "r²SCAN", "starting_structure": "a calculated one from the Alexandria database"}, "ground_state": {"method": "r²SCAN", "program": "dft", "energy_above_hull_meV_per_atom": 15, "magnetic_order": "none"}, "notes_on_the_results": {"notes": ["The gradients are for atoms at rest. Vzz is the tensor's principal value of largest size, in 10²¹ V/m², and η its asymmetry. C_Q is the size of eQVzz/h, for ¹¹⁵In, which has spin 9/2 and Q = +772 mb (Stone, IAEA, INDC(NDS)-0833, 2021). A site's number counts its element's sites in the structure's order. None is given as a value, since a gradient at In didn't settle.", "The gradient at In didn't settle, since its Vzz of about −0.12 changes by 0.04 on a coarser mesh of k-points.", "Vzz at other sites: Hf1 −16.9, Hf2 −24.7, Hf3 −20.4, Sn −0.61.", "At another element's site that isn't called unsure, a coarser mesh of k-points may change the gradient by up to a quarter, or by 0.04 × 10²¹ V/m² where it is small."]}, "run_times": {"this_property": ["r²SCAN single point with electric field gradients (8 atoms, 2,366 k-points): 21 s on 16 vCPUs (AMD EPYC).", "r²SCAN single point with electric field gradients (8 atoms, 1,000 k-points): 32 s on 4 vCPUs (AMD EPYC).", "Together these used 7.7 vCPU-minutes."]}}